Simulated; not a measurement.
{"formula": "MgTi0.125Ge0.875O3", "space_group": "R-3", "property": "random alloy", "of": {"alloy": "MgTi1-xGexO3", "x": 0.875}, "method": {"name": "r²SCAN on a special quasirandom cell of 120 atoms, at 0 K and without the entropy of mixing; the gap is HSE06's without spin–orbit coupling, self-consistent on one k-point, plus what a dense mesh adds in the end members, and with degenerate band edges averaged", "program": "The DFT code, and icet 4.0 for the arrangement"}, "notes": ["In our tests two codes' mixing energies differed by up to 1.3 meV per atom, which here would be 0.06 eV in the interaction parameter.", "The cell holds only 3 Ti atoms, so it is a rough stand-in for a random alloy.", "The distances are means over each shared site's 6 nearest atoms.", "Coordinates of k are in the reciprocal axes of the conventional cell."], "values": {"band_gap_eV": 5.54, "band_gap_with_spin_orbit_eV": 5.54, "gap_type": null, "bowing_at_this_x_eV": null, "end_members_gaps_in_this_structure_eV": {"MgTiO3": 5.31, "MgGeO3": 5.94}, "mixing_energy_meV_per_atom": 6.1, "interaction_parameter_eV_per_shared_site": 0.28, "formation_energy_eV_per_atom": -2.449, "density_g_per_cm3": 4.82, "volume_Å3_per_atom": 9.77, "volume_above_vegards_law_percent": 0.0, "mean_nearest_neighbour_distances_Å": {"Ti–O": 1.96, "Ge–O": 1.91}}, "structure": {"cell": {"a": 4.959, "c": 13.758}, "sites": [["Mg", "6c", 0, 0, 0.1419], [{"Ti": 0.125, "Ge": 0.875}, "6c", 0, 0, 0.3475], ["O", "18f", 0.0179, 0.3757, 0.9224]], "relaxed_in": "r²SCAN", "starting_structure": "one between the relaxed MgTiO3 and MgGeO3, both begun in the structure of MgTiO3, which is a measured one from the Crystallography Open Database"}, "ground_state": {"method": "r²SCAN", "program": "dft", "energy_above_hull_meV_per_atom": 14}, "notes_on_the_results": {"notes": ["The conduction bottom has only 9% of its weight near k = (0.17, 0.33, 0.46). So the gap is neither direct nor indirect, and may be that of an impurity level within MgGeO3's gap.", "The bowing has no value, since a band edge is unlike the end members'. Taken as they stand, the gaps would give 21.12 eV.", "That figure is of the gap from near k = (0.15, 0.14, 0.02) to near k = (0.17, 0.33, 0.46), which is 5.35 eV in MgTiO3 and 8.21 in MgGeO3.", "Among measured and predicted phases the hull is of MgGeO3 (C2/c), MgTi2O5 (Cmcm) and Mg2GeO4 (Fd-3m), and lies 8 meV per atom below the end members in this structure, from which the mixing energy is taken.", "The structure is the supercell's average, in MgTiO3's symmetry, and the atoms lie up to 0.07 Å from its sites. A learned potential took the relaxation's first steps, and DFT finished it.", "The formation energy is relative to hcp Mg, diamond Ge, ω-Ti (lower in r²SCAN than its usual form) and O₂ molecules."], "on_the_method": {"known_error": "In our tests on 35 oxides of early transition metals to which it gave over 4 eV, HSE06's gap was always wider than the measured one, mostly an edge of absorption, by 1.0 eV on average."}}, "run_times": {"this_property": ["r²SCAN single point, 7 runs (10 atoms): from 6 s to 10 s (both of those: 432 k-points) on 4 vCPUs (AMD EPYC), summing to 61 s.", "r²SCAN relaxation, 4 runs (10 atoms): from 4 s to 11 s (both of those: 98 k-points, 6 steps) on 4 vCPUs, summing to 30 s.", "r²SCAN relaxation (120 atoms, 2×2×2 k-mesh, 4 steps): 62 s on 16 vCPUs (AMD EPYC).", "r²SCAN single point with band energies, 7 runs (10 atoms): from 5 s (98 k-points, bands at 92 k-points) to 13 s (98 k-points, bands at 30 k-points) on 4 vCPUs, summing to 54 s.", "r²SCAN single point with band energies (120 atoms, 1 k-point, bands at 13 k-points): 78 s on 16 vCPUs (AMD EPYC).", "The learned potential PET-MAD, first guess at the structure, which DFT may not use (10 atoms): 11 s on 4 vCPUs (AMD EPYC).", "The learned potential PET-MAD, relaxations of the shaken end members, with the choice of their supercell (120 atoms): 35 s on 4 vCPUs (Intel Xeon).", "HSE06 single point with band energies, 4 runs (10 atoms, bands at 5 k-points): from 10 s to 16 s (both of those: 4×4×4 k-mesh) on 16 vCPUs (AMD EPYC), summing to 54 s.", "icet and the learned potential PET-MAD, search for a special quasirandom structure, and its relaxation to start DFT from (120 atoms): 30 s on 4 vCPUs (Intel Xeon).", "r²SCAN+SOC single point with band energies, 2 runs (10 atoms, 12 k-points, bands at 5 k-points): 9 s each on 4 vCPUs (AMD EPYC).", "HSE06 single point with unfolded bands (120 atoms, 1 k-point, bands at 5 k-points): 26 min on 16 vCPUs (AMD EPYC).", "Together these used 8.0 vCPU-hours.", "Its runs, timed or not, include those on its pure end members."]}}